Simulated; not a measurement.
{"formula": "Mn2PdCl8", "space_group": "C2/m", "property": "band gap", "method": {"name": "HSE06, without phonons or spin–orbit coupling", "program": "dft", "known_error": "In our tests on 44 magnetic insulators of 3d metals, HSE06 missed the measured gap, mostly an edge of absorption, by 0.7 eV on average, and was usually too wide."}, "notes": ["HSE06's band edges were sought on its k-mesh, at points where the ground state's bands lie at or near their edges, and where its own levels pointed to a narrower gap. So a place that symmetry doesn't fix is usually taken from those bands, and is only rough.", "Coordinates of k are in the reciprocal axes of the conventional cell.", "The remaining notes are on the crystal's structure and ground state.", "r²SCAN+U+rVV10 can choose the wrong magnetic order, or give one to a crystal that really has none."], "caution": "The crystal's structure or ground state is in some doubt; see the notes after the results.", "values": {"band_gap_eV": 1.95, "gap_type": "indirect", "valence_top_at": "near k = (0.96, 0.26, −0.5)", "conduction_bottom_at": "zone-boundary point k = (1, 0, −0.5)", "least_direct_gap_eV": 1.98, "least_direct_gap_at": "near k = (1, 0.2, −0.5)", "sizes_of_the_largest_moments_within_atomic_spheres_μB": {"Mn": 3.68}}, "structure": {"cell": {"a": 10.362, "b": 6.765, "c": 8.269, "beta": 99.12}, "sites": [["Mn", "4i", 0.1254, 0, 0.3794], ["Pd", "2a", 0, 0, 0], ["Cl", "4i", 0.1037, 0, 0.6575], ["Cl", "4i", 0.3394, 0, 0.449], ["Cl", "8j", 0.1166, 0.2381, 0.162]], "relaxed_in": "r²SCAN+U+rVV10 (U = 1.7 eV on Mn)", "starting_structure": "a calculated one from the Alexandria database"}, "ground_state": {"method": "r²SCAN+U+rVV10", "program": "dft", "energy_above_hull_meV_per_atom": 135, "band_gap_eV": 0.87, "magnetic_order": "antiferromagnetic"}, "notes_on_the_results": {"notes": ["At their nearest, the two edges' k-points lie 0.24 Å⁻¹ apart.", "The remaining notes are on the crystal's structure and ground state.", "The crystal's relaxation moved far from the starting structure."]}, "run_times": {"this_property": ["HSE06 single point with band energies (11 atoms, 30 k-points, bands at 8 k-points, spin-polarised): 68 s on 16 vCPUs (Intel Xeon)."]}}